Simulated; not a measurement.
{"formula": "Ac2ReO5", "space_group": "I4/m", "property": "relaxed structure and formation energy", "method": {"name": "r²SCAN", "program": "our DFT code", "known_error": "On oxides and halides in our tests, it missed measured formation enthalpies by 0.07 eV per atom and volumes by 1% on average."}, "notes": ["A learned potential took the relaxation's first steps, and DFT finished it. No distortion of lower symmetry was looked for, except any that an order of spins or orbitals brings, so the crystal may be unstable against one.", "The values with spin–orbit coupling rest on a further run, with no atom moved. All the others leave it out. In our tests on six compounds, our DFT code and VASP differed by 0.01 eV per atom on average in the coupling's effect on the formation energy.", "The hull is built from a list of measured and predicted phases of these elements, in the same method. Most of those were relaxed by a learned potential and then loosely by DFT, which in a few left the potential's cell as it was.", "In our tests the cohesive energies of 22 transition metals missed by 0.4 eV per atom on average, and a compound carries its elements' errors in proportion.", "A label such as O1 counts that element's sites, in the structure's order.", "The formation energy is relative to fcc Ac, hcp Re and O₂ molecules.", "Actinium has no stable isotope, so this crystal is radioactive.", "The gap in r²SCAN is typically 20 to 30% too narrow, by our tests.", "With spin–orbit coupling a gap in r²SCAN is usually too narrow, so it needn't be nearer the real one than the gap without."], "values": {"formation_energy_eV_per_atom": -3.057, "energy_above_hull_meV_per_atom": 0, "cohesive_energy_eV_per_atom": 6.66, "band_gap_eV": 1.34, "gap_is_direct": false, "least_direct_gap_eV": 1.35, "density_g_per_cm3": 9.15, "volume_Å3_per_atom": 16.33, "magnetic_order": "none", "formation_energy_with_spin_orbit_eV_per_atom": -3.044, "band_gap_with_spin_orbit_eV": 1.2, "least_direct_gap_with_spin_orbit_eV": 1.2, "dimensions_of_bonding": 3, "is_polar": false, "nearest_neighbours_Å": {"Re–O": 1.93, "Ac–O": 2.5}, "neighbours": {"Ac": "8 O at 2.50 to 2.68 Å [AcO₈ cube]", "Re": "4 O at 1.93 Å and 1 Re at 2.26 Å [ReO₄, all to one side, with angles of 87 and 152°]", "O1": "4 Ac at 2.50 Å", "O2": "1 Re at 1.93 Å and 3 Ac (1 at 2.63, 1 at 2.65 and 1 at 2.68 Å)"}, "shortest_distances_of_other_pairs_Å": {"Ac–Re": 3.65, "Ac–Ac": 3.91}, "lowest_mixture_of_other_formulas": [{"formula": "Ac3Re2O9", "space_group": "P-1", "share_of_atoms": 0.778, "formation_energy_eV_per_atom": -2.901, "structure_is_by_analogy": true}, {"formula": "Ac2O3", "space_group": "P-3m1", "share_of_atoms": 0.208, "formation_energy_eV_per_atom": -3.6, "structure_is_from": "the Materials Project"}, {"formula": "Re", "share_of_atoms": 0.014}], "energy_above_that_mixture_meV_per_atom": -51}, "structure": {"cell": {"a": 9.166, "c": 6.22}, "sites": [["Ac", "8h", 0.1087, 0.3166, 0], ["Re", "4e", 0, 0, 0.3183], ["O", "4d", 0, 0.5, 0.25], ["O", "16i", 0.0917, 0.8176, 0.2447]], "relaxed_in": "r²SCAN", "before_relaxation": {"source": "a guess, made by putting other elements into another crystal's structure, and relaxing or resizing it with learned potentials", "space_group": "I4/m", "cell": {"a": 9.048, "c": 6.28}, "sites": [["Ac", "8h", 0.1136, 0.3192, 0], ["Re", "4e", 0, 0, 0.3209], ["O", "4d", 0, 0.5, 0.25], ["O", "16i", 0.0912, 0.8154, 0.2387]]}}, "notes_on_the_results": {"notes": ["Through its 8 O, Ac shares edges with 9 Ac and 2 Re, and corners with 2 Re. Through its 4 O, Re shares edges with 4 Ac, and corners with 4 Ac.", "Another structure of this formula, one built by analogy with a form of Sm₂ReO₅, in space group P4/n, lies 16 meV per atom above the crystal.", "The relaxed crystal is itself among the listed phases, one built by analogy with a form of La₂ReO₅.", "No moments survive from a start with parallel spins.", "The band gap is indirect, from a point near k = (0.5, 0.5, 0.4) to the zone-boundary point k = (0.5, 0.5, 0.5). At their nearest, the two edges' k-points lie 0.10 Å⁻¹ apart. The least direct gap lies at a point near k = (0.48, 0.47, 0.45). Here k is in the reciprocal axes of the conventional cell."]}, "run_times": {"relaxation_and_ground_state": ["The learned potential PET-MAD, first guess at the structure, which DFT may not use (16 atoms): 15 s on 4 vCPUs (AMD EPYC).", "Our DFT code, r²SCAN single point, 3 runs (16 atoms): from 12 s (32 k-points) to 34 s (32 k-points, spin-polarised) on 4 vCPUs (Intel Xeon), summing to 75 s.", "Our DFT code, r²SCAN relaxation (16 atoms, 32 k-points, 7 steps): 50 s on 4 vCPUs (Intel Xeon).", "Our DFT code, r²SCAN single point with band energies, 3 runs (16 atoms, 32 k-points): from 29 s (bands at 34 k-points) to 60 s (bands at 32 k-points) on 4 vCPUs (Intel Xeon), summing to 2.0 min.", "Our DFT code, r²SCAN+SOC single point with band energies, 2 runs (16 atoms, 32 k-points): 35 s (bands at 10 k-points) and 5.0 min (with a search for the band edges over many further k-points) on 16 vCPUs (AMD EPYC).", "Together these used 1.8 vCPU-hours."]}}